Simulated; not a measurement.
{"material": "amorphous Si₂₅Te₇₅", "nominal_atomic_percent": {"Si": 25.0, "Te": 75.0}, "how_its_cells_were_made": "A learned potential (a NEP) cooled 6 melts of about 100 atoms (starting temperature 1200 K) at 0.7 K/ps, under 0.3 GPa, and another, PET-MAD, annealed them. VASP, in r²SCAN+rVV10 without spin, then relaxed each glass's atoms and volume at 0 K. The melts were cooled under a load, which was chosen to bring six trial glasses near their measured densities. So fast a quench leaves more disorder than a real glass has, and the composition may really crystallise or unmix.", "cell": "Number 4 of 6. One cell's values scatter about the glass's.", "atoms_in_the_cell": {"Si": 25, "Te": 75}, "structure": {"method": "A learned potential's quench, last relaxed in r²SCAN+rVV10 by our DFT code.", "cubic_cell_side_angstrom": 15.439, "positions_angstrom": {"Si": [[12.45, 8.02, 3.01], [1.7, 10.38, 0.11], [5.68, 13.03, 6.39], [2.57, 11.92, 12.88], [4.43, 12.74, 9.77], [10.08, 10.19, 10.47], [11.62, 2.46, 13.61], [14.16, 7.9, 0.38], [14.42, 8.02, 9.48], [5.51, 5.11, 10.21], [9.85, 15.01, 4.8], [8.8, 7.48, 8.31], [14.19, 4.48, 13.87], [3.77, 1.83, 11.57], [4.62, 15.07, 9.27], [3.58, 4.12, 2.66], [3.85, 2.72, 15.36], [12.55, 1.78, 0.17], [7.44, 8.27, 0.65], [3.62, 12.58, 5.4], [7.76, 4.7, 6.98], [6.45, 5.34, 0.58], [13.15, 1.67, 11.99], [7.43, 7.62, 10.26], [1.2, 6.55, 7.75]], "Te": [[7.8, 0.26, 3.42], [7.3, 7.11, 6.3], [3.39, 6.39, 6.48], [14.86, 8.22, 6.96], [13.19, 1.82, 5.5], [5.32, 7.39, 15.01], [3.43, 10.1, 5.82], [15.25, 6.79, 13.82], [13.88, 9.89, 11.14], [2.36, 11.37, 9.26], [7.55, 5.52, 11.68], [11.68, 8.34, 0.58], [1.3, 9.54, 4.15], [14.95, 3.43, 11.69], [3.35, 13.22, 2.97], [10.23, 1.45, 6.52], [13.73, 12.93, 3.55], [2.11, 4.55, 4.69], [0.36, 1.68, 4.07], [2.72, 1.13, 13.76], [5.87, 5.07, 3.05], [12.71, 6.24, 10.02], [11.51, 8.84, 12.07], [6.02, 0.83, 11.04], [12.52, 10.09, 4.44], [7.77, 9.81, 11.46], [13.22, 4.66, 7.77], [9.66, 12.88, 6.09], [9.55, 11.54, 1.85], [5.88, 3.58, 8.21], [10.3, 9.47, 8.05], [2.42, 0.78, 9.72], [7.31, 12.16, 4.72], [6.19, 14.06, 0.07], [2.56, 9.45, 13.35], [8.43, 10.38, 15.03], [10.62, 12.65, 10.67], [9.38, 1.48, 13.19], [5.79, 0.04, 7.05], [14.65, 6.8, 2.59], [14.25, 15.06, 13.01], [2.64, 4.9, 0.42], [5.4, 11.92, 1.57], [12.58, 14.7, 15.2], [14.78, 2.94, 0.4], [11.8, 1.12, 9.93], [12.4, 14.4, 6.98], [3.72, 1.62, 2.19], [4.97, 7.53, 9.63], [9.5, 9.29, 3.87], [8.77, 14.44, 1.12], [6.25, 3.18, 14.71], [14.66, 10.36, 0.28], [15.42, 14.91, 2.44], [3.52, 4.35, 11.52], [8.85, 6.14, 0.5], [2.56, 0.96, 5.7], [4.88, 12.68, 12.24], [6.82, 8.77, 2.99], [9.89, 5.17, 8.28], [12.45, 3.81, 3.71], [9.73, 2.8, 10.73], [11.69, 14.85, 3.0], [1.98, 12.89, 15.13], [8.35, 3.15, 5.05], [0.84, 12.62, 11.19], [2.85, 9.0, 1.9], [0.45, 4.13, 7.88], [1.81, 13.91, 6.6], [11.73, 4.95, 13.77], [6.19, 11.57, 8.4], [10.81, 2.52, 1.9], [10.7, 6.65, 4.2], [12.77, 12.49, 8.96], [1.35, 7.37, 10.15]]}}, "density": {"method": "The volume that VASP's r²SCAN+rVV10 gave after the learned potential's quench.", "known_error": "It was about 4% under the measured density in 32 chalcogenide glasses and films.", "g_per_cm3": 4.63}, "thermal_conductivity": {"method": "Calculated by the harmonic theory of Allen and Feldman, in r²SCAN+rVV10 without spin, by our plane-wave PAW DFT code. That relaxed the cell's atoms again at its volume, to 0.003 eV/Å, and found its force constants by perturbation theory, at 300 eV and Γ. They were interpolated to 4×4×4 wavevectors, with the long-ranged forces of the Born charges. A mode's diffusivity sums its couplings to the others by the heat flux, and we gave that sum's delta function a Gaussian's standard deviation of 0.3 meV, which is four spacings of the lower half of the modes. The modes have Bose–Einstein statistics, and the structure is frozen at every temperature. Anharmonicity, the long free paths of sound waves, any electrons' heat and a film's interfaces are left out.", "known_error": "It usually reads low, and it failed its check on changes. For about 35 chalcogenide glasses and films at room temperature, it gave a median of about 0.75 of the measured value, and 0.6 to 1.15 for eight in ten. Most bulk selenides read about 0.7, as did Ge₂Sb₂Te₅, the best-measured film, while one laboratory's films and two Te-rich glasses mostly read high. It followed the changes among bulk Ge–Ga–Se glasses, but among like tellurides it did worse than assuming none. Other temperatures are unchecked, and many such glasses soften or crystallise below 600 K.", "at_300_k_w_per_m_k": 0.106, "along_x_y_and_z_at_300_k_w_per_m_k": [0.105, 0.107, 0.106], "by_temperature_w_per_m_k": {"100 K": 0.0978, "150 K": 0.102, "200 K": 0.104, "250 K": 0.105, "300 K": 0.106, "400 K": 0.107, "500 K": 0.107, "600 K": 0.107}}, "dielectric_response": {"method": "Perturbation theory in r²SCAN+rVV10 by our DFT code, on one shifted k-point, with the ions' part from the harmonic modes at Γ. One soft mode can dominate that part in a cell.", "known_error": "These weren't checked against measurements, and defect levels in a quenched cell's gap can inflate them. In 99 chalcogenide cells the electronic constant was a median 6% above that of a method in VASP, and the static one 9%. In this cell, the program warned that the k-points may be too few for this response.", "electronic_dielectric_constant": 10.3, "static_dielectric_constant": 15.4, "mean_born_charges_e": {"Si": 1.79, "Te": -0.6}}, "run_times": ["r²SCAN+rVV10 relaxation, perturbation theory with a field and Allen–Feldman sums in our DFT code (100 atoms): 3,268 s on 16 vCPUs (AMD EPYC)."]}